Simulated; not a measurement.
{"formula": "Mn2CoSn", "space_group": "Imm2", "property": "lattice thermal conductivity", "of": {"temperature_K": 300}, "method": {"name": "the phonons' Boltzmann equation with three-phonon, four-phonon and isotope scattering but none by electrons or spins, and wave-like tunnelling between branches, on forces from r²SCAN", "program": "The DFT code, phono3py 4.13 and FourPhonon 1.3, with our own scripts for the force constants", "known_error": "In our test on six metals, against the lattice's part in published calculations that have the electrons' scattering, three came within 15% and three were about 2 to 4 times too high, and four carbides and nitrides that we checked for their high values were 4 to 9 times too high."}, "notes": ["The crystal is taken as perfectly ordered, and any mixing of its elements on one kind of site, as in a solid solution, would usually lower the conductivity, and greatly if their masses differ widely.", "The conductivity is a mean over directions, for the perfect lattice as it is at 0 K, whether or not that survives to this temperature.", "The force constants were fitted to the forces in 140 randomly displaced supercells, without the long-range forces of Born charges, which need a gap.", "The forces are those of the antiferromagnetic state that was calculated, at 0 K. Heat that the spins carry is left out, and so is their scattering of phonons. That scattering would lower the lattice's part, above all where the spins are disordered.", "In r²SCAN the crystal has no gap, or one of under 0.1 eV. Heat that electrons carry, which is most of a good metal's, is left out, and so is their scattering of phonons. In our test, InAs, InSb and black phosphorus, whose calculated gaps are under 0.1 eV, came within 13% of their measured conductivities. Cu, TiC and θ-TaN came within 15% of the lattice's part in published calculations that have that scattering, but W was 4 times as high. Al was about 2 to 3.5 times as high as published even without it. TiN, HfN, TaC and NbC, which were checked for their high values, were 4 to 9 times as high as published lattice parts.", "The strongest bonds set the cubic forces' share, which says little of a loosely held atom.", "The carriers' medians are weighted by the heat that each mode carries, and that of the free path needn't be the product of the other two. These medians follow whichever modes still carry the heat, so more scattering can raise them.", "Branches are counted from the lowest at each wavevector.", "The phonons' mesh has 3,570 wavevectors, and a listed mode's share of the heat is that of all its equivalent wavevectors together. The modes nearest Γ also stand for the longer waves that the mesh misses, so their shares, and those of the lowest frequencies, depend on the mesh.", "Tunnelling between branches is in the conductivity, and is left out of the shares of the heat and of the medians. Tunnelling isn't calculated again for any figure in grains, with one isotope or without four-phonon scattering.", "The grains' walls are taken to scatter every phonon.", "The heat capacity and the diffusivity too are the vibrations' alone.", "The supercells' electrons are smeared by 0.2 eV, which weakens any anomaly that comes from the Fermi surface.", "Wavevectors q are in the reciprocal axes of the conventional cell.", "The values leave out spin–orbit coupling.", "The remaining notes are on the crystal's structure and ground state.", "r²SCAN puts the magnetic metals Cr, Fe and Co too low in energy beside many of their compounds, so one that has been made can seem unstable, most of all where that element is among its competing phases. r²SCAN puts grey tin, the reference for Sn, about 0.1 eV per atom too far below white tin, the metal (against the real difference in Mehl et al., arXiv:2010.07168). So a metal's formation energy can be about 0.1 eV too high for each Sn atom, as our fit to measured intermetallics also finds, with a wide scatter. That changes its energy above the hull only where elemental Sn is a competing phase.", "r²SCAN can give a metal moments that are too large, or that the real one lacks, and can choose the wrong order.", "r²SCAN's large moments on Mn made several metals' volumes over 5% too large in our tests."], "caution": "The crystal's structure or ground state is in some doubt; see the notes after the results.", "values": {"conductivity_W_per_m_K": 3.9, "conductivity_by_axis_W_per_m_K": {"a": 4.1, "b": 4.4, "c": 3.4}, "isotopically_pure_conductivity_W_per_m_K": 3.9, "conductivity_in_100_nm_grains_W_per_m_K": 3.3, "lattice_thermal_diffusivity_mm2_per_s": 1.5, "isochoric_heat_capacity_MJ_per_m3_K": 2.6, "heat_carriers": {"median_free_path_nm": 10, "median_speed_km_per_s": 2.8, "median_lifetime_ps": 3.5, "percent_of_heat_capacity_that_carries_half_the_heat": 2.5}, "frequency_below_which_heat_is_carried_cm-1": {"50%": 74, "90%": 154}, "percent_of_heat_by_frequency_cm-1": {"0 to 25": 9, "25 to 50": 21, "50 to 75": 20, "75 to 100": 20, "100 to 125": 12, "125 to 150": 7, "150 to 175": 2, "175 to 200": 2, "200 to 225": 3, "over 225": 4}, "percent_of_heat_by_branch": {"1": 26, "2": 26, "3": 29, "4": 6, "5": 3, "6": 2, "7 to 12": 9}, "modes_that_carry_the_most_heat": [{"branch": 3, "at": "q = (0, 1/15, 0)", "equivalent_wavevectors": 2, "frequency_cm-1": 25, "speed_km_per_s": 4.7, "lifetime_ps": 40, "percent_of_heat": 1.6}, {"branch": 3, "at": "q = (0, 0, 1/7)", "equivalent_wavevectors": 2, "frequency_cm-1": 26, "speed_km_per_s": 4.4, "lifetime_ps": 38, "percent_of_heat": 1.5}, {"branch": 3, "at": "q = (1/17, 0, 0)", "equivalent_wavevectors": 2, "frequency_cm-1": 21, "speed_km_per_s": 3.8, "lifetime_ps": 48, "percent_of_heat": 1.3}, {"branch": 3, "at": "q = (0, 1/15, 1/7)", "equivalent_wavevectors": 4, "frequency_cm-1": 34, "speed_km_per_s": 4.2, "lifetime_ps": 22, "percent_of_heat": 1.3}, {"branch": 3, "at": "q = (1/17, 1/15, 0)", "equivalent_wavevectors": 4, "frequency_cm-1": 40, "speed_km_per_s": 5.1, "lifetime_ps": 15, "percent_of_heat": 1.2}, {"branch": 1, "at": "q = (1/17, 1/15, 1/7)", "equivalent_wavevectors": 8, "frequency_cm-1": 16, "speed_km_per_s": 3.0, "lifetime_ps": 21, "percent_of_heat": 1.1}, {"branch": 3, "at": "q = (1/17, 1/15, 1/7)", "equivalent_wavevectors": 8, "frequency_cm-1": 48, "speed_km_per_s": 4.8, "lifetime_ps": 7.8, "percent_of_heat": 1.1}, {"branch": 2, "at": "q = (0, 1/15, 0)", "equivalent_wavevectors": 2, "frequency_cm-1": 18, "speed_km_per_s": 3.4, "lifetime_ps": 36, "percent_of_heat": 0.8}], "heat_capacity_weighted_anharmonic_linewidth_percent_of_frequency": 2.2, "cubic_forces_at_classical_thermal_displacements_percent_of_harmonic": 16, "four_phonon_percent_of_heat_carrying_phonons_scattering": 5, "tunnelling_percent_of_conductivity": 4}, "structure": {"cell": {"a": 3.53, "b": 4.175, "c": 8.188}, "sites": [["Mn", "2a", 0, 0, 0], ["Mn", "2b", 0, 0.5, 0.2531], ["Co", "2a", 0, 0, 0.515], ["Sn", "2b", 0, 0.5, 0.7606]], "relaxed_in": "r²SCAN", "starting_structure": "a calculated one from the Materials Project"}, "ground_state": {"method": "r²SCAN", "program": "dft", "energy_above_hull_meV_per_atom": 142, "magnetic_order": "antiferromagnetic"}, "notes_on_the_results": {"notes": ["The conductivity would be 5% higher without four-phonon scattering, and 1% lower in the relaxation-time approximation.", "Our own correction for the longest sound waves, which phono3py's mesh samples poorly, gives 7% of the conductivity.", "A separate calculation of its harmonic spectrum, by frozen waves, found no imaginary mode at its own wavevectors.", "The remaining notes are on the crystal's structure and ground state.", "The crystal's relaxation began in space group F-43m with 4 atoms in the primitive cell, and didn't keep that symmetry.", "Against the structure on which the magnetic orders were first compared, the lowest one's relaxation strains the crystal by up to 26.4% and shifts atoms by up to 0.05 Å."]}, "run_times": {"this_property": ["Drawing of randomly displaced supercells: 2 s on 4 vCPUs (AMD EPYC).", "r²SCAN single point, 144 runs (spin-polarised): from 24 s (24 atoms, 42 k-points) to 1.9 min (24 atoms, 140 k-points) on 16 vCPUs, summing to 2.2 h.", "phono3py and FourPhonon, phonon Boltzmann transport with three-phonon scattering and randomly sampled four-phonon processes, after a fit of force constants to given forces (4 atoms, 3,570 three-phonon q-points): 4.6 min on 16 vCPUs (AMD EPYC).", "Together these used 36 vCPU-hours."]}}